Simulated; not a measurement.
{"formula": "MgRh2P", "space_group": "Cmcm", "property": "relaxed structure and formation energy", "method": {"name": "r²SCAN", "program": "dft", "known_error": "On compounds other than oxides and halides in our tests, it missed measured formation enthalpies by 0.06 eV per atom and volumes by 1.6% on average. Its competing phases and elements may have used any of our builds. Put on one zero, their energies agreed within 0.13 meV per atom in nine of ten, but about one magnetic run in fifty ended in another state."}, "notes": ["A learned potential took the relaxation's first steps, and DFT finished it. No distortion of lower symmetry was looked for, except any that an order of spins or orbitals brings, so the crystal may be unstable against one.", "The hull is built from a list of measured and predicted phases of these elements, in the same method. Most of those were relaxed by a learned potential and then loosely by DFT, which in a few left the potential's cell as it was.", "In our tests the cohesive energies of 22 transition metals missed by 0.4 eV per atom on average, and a compound carries its elements' errors in proportion.", "The states at the Fermi level are averaged over about 0.1 eV.", "The formation energy is relative to hcp Mg, fcc Rh and black P (measured enthalpies usually start from red P or else from white P, which lies higher)."], "structure": {"cell": {"a": 3.069, "b": 10.698, "c": 6.929}, "sites": [["Mg", "4c", 0, 0.0262, 0.25], ["Rh", "8f", 0, 0.3583, 0.0415], ["P", "4c", 0, 0.7586, 0.25]], "relaxed_in": "r²SCAN", "before_relaxation": {"source": "a calculated one from the Alexandria database", "space_group": "Cmcm", "cell": {"a": 3.1, "b": 10.754, "c": 6.982}, "sites": [["Mg", "4c", 0, 0.027, 0.25], ["Rh", "8f", 0, 0.3589, 0.0407], ["P", "4c", 0, 0.7593, 0.25]]}}, "values": {"formation_energy_eV_per_atom": -0.742, "energy_above_hull_meV_per_atom": 43, "cohesive_energy_eV_per_atom": 4.74, "band_gap_eV": 0.0, "states_at_fermi_level_per_eV_per_atom": 0.38, "unenhanced_sommerfeld_coefficient_mJ_per_K2_per_mol_of_atoms": 0.89, "density_g_per_cm3": 7.62, "volume_Å3_per_atom": 14.22, "magnetic_order": "none", "dimensions_of_bonding": 3, "is_polar": false, "nearest_neighbours_Å": {"Rh–P": 2.36, "Mg–Rh": 2.77}, "neighbours": {"Mg": "8 Rh (4 at 2.77 and 4 at 2.82 Å), 3 P (1 at 2.86 and 2 at 2.92 Å) and 2 Mg at 3.07 Å", "Rh": "3 P (2 at 2.36 and 1 at 2.38 Å), 4 Mg (2 at 2.77 and 2 at 2.82 Å) and 6 Rh at 2.84 to 3.09 Å", "P": "6 Rh (4 at 2.36 and 2 at 2.38 Å) and 3 Mg (1 at 2.86 and 2 at 2.92 Å)"}, "lowest_mixture_of_other_formulas": [{"formula": "Mg3Rh5P2", "space_group": "P4/mbm", "share_of_atoms": 0.5, "formation_energy_eV_per_atom": -0.736, "structure_is_from": "Alexandria"}, {"formula": "Mg4Rh4P3", "space_group": "C2/c", "share_of_atoms": 0.275, "formation_energy_eV_per_atom": -0.817, "structure_is_from": "our own calculations"}, {"formula": "Rh2P", "space_group": "Fm-3m", "share_of_atoms": 0.225, "formation_energy_eV_per_atom": -0.844, "structure_is_from": "the Materials Project"}], "energy_above_that_mixture_meV_per_atom": 40}, "notes_on_the_results": {"notes": ["Through its 3 P, Mg shares edges with 2 Rh, and corners with 6 Mg (Mg–P–Mg 63 to 148°) and 14 Rh. Through its 3 P, Rh shares edges with 1 Mg and 3 Rh, and corners with 7 Mg and 9 Rh (Rh–P–Rh 81 to 139°).", "The crystal lies 43 meV per atom above another structure of this formula, one from OQMD in space group Pnma. That structure has a formation energy of −0.785 eV per atom and 14.3 Å³ per atom, and is listed with 16 atoms in its primitive cell. On its own mesh of k-points, that structure's gap is zero in r²SCAN.", "No lower state came from starting with parallel spins."]}, "run_times": {"relaxation_and_ground_state": ["The learned potential PET-MAD, first guess at the structure, which DFT may not use (8 atoms): 16 s on 4 vCPUs (AMD EPYC).", "r²SCAN single point, 5 runs (8 atoms): from 7 s (96 k-points, spin-polarised) to 34 s (864 k-points) on 4 vCPUs, summing to 97 s.", "r²SCAN relaxation (8 atoms, 400 k-points, 6 steps): 9 s on 16 vCPUs (AMD EPYC).", "r²SCAN single point with band energies (8 atoms, 432 k-points, bands at 330 k-points): 9 s on 16 vCPUs (Intel Xeon).", "Together these used 12 vCPU-minutes."]}}